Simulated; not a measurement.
{"formula": "CuIrF6", "space_group": "P-1", "property": "electronic permittivity and Born charges", "method": {"name": "HSE06 perturbation theory, with the ions held, on the structure from r²SCAN, in its magnetic order", "program": "dft", "known_error": "In our tests of HSE06 on 15 magnetic insulators, beside four in which it gave no value or didn't finish, the electronic permittivity was typically 6% from the measured one, and no crystal's mean error was much over 10%, except in two compounds of Eu, whose values were 20 and 51% too high, but no tested crystal had a moment on a 4d or 5d metal."}, "notes": ["The indices and the reflectance, at normal incidence, hold well below the gap and above the vibrations, and the polarisability is by Clausius and Mossotti's relation. A single permittivity is a mean over directions, and the single index and the reflectance follow from the mean electronic permittivity. The principal indices are listed lowest first, and the birefringence is their spread.", "Tensors have x along a and y in the plane of a and b, and a Born tensor is that of the atom at its site's listed position, with a row for each direction of the field. An element's sites are numbered in the structure's order.", "The structure's stability wasn't tested in HSE06.", "The values leave out spin–orbit coupling.", "The remaining notes are on the crystal's structure and ground state.", "The magnetic orders were compared without spin–orbit coupling, which is strong on Ir, and can change which is lowest.", "r²SCAN can choose the wrong magnetic order, or give one to a crystal that really has none."], "caution": "Some of these results are doubtful; see the notes after them.", "values": {"electronic_permittivity": 2.92, "refractive_index": 1.71, "principal_refractive_indices": [1.676, 1.71, 1.738], "birefringence": 0.062, "reflectance_below_the_gap": 0.068, "electronic_polarisability_Å3_per_formula_unit": 9.05, "electronic_permittivity_tensor": [[2.92, 0.05, -0.03], [0.05, 2.83, -0.02], [-0.03, -0.02, 3.01]], "born_charges_e": [{"site": "Cu", "mean": 2.56, "tensor": [[2.6, 0.47, -0.09], [-0.39, 2.25, 0.09], [-0.13, 0.11, 2.84]]}, {"site": "Ir", "mean": 3.74, "tensor": [[3.8, -0.18, 0.16], [0.64, 3.66, -0.41], [0.31, -0.37, 3.75]]}, {"site": "F1", "mean": -1.07, "tensor": [[-1.51, -0.29, -0.83], [-0.32, -0.59, -0.2], [-0.86, -0.17, -1.11]]}, {"site": "F2", "mean": -1.01, "tensor": [[-1.06, 0.44, 0.65], [0.47, -0.89, -0.51], [0.63, -0.5, -1.1]]}, {"site": "F3", "mean": -1.07, "tensor": [[-0.63, -0.3, 0.14], [-0.28, -1.47, 0.87], [0.14, 0.8, -1.09]]}]}, "structure": {"cell": {"a": 4.848, "b": 4.959, "c": 5.358, "alpha": 62.77, "beta": 88.93, "gamma": 61.37}, "sites": [["Cu", "1a", 0, 0, 0], ["Ir", "1f", 0.5, 0, 0.5], ["F", "2i", 0.1099, 0.1411, 0.2586], ["F", "2i", 0.2461, 0.1533, 0.7529], ["F", "2i", 0.4194, 0.4725, 0.2614]], "relaxed_in": "r²SCAN", "starting_structure": "a calculated one, made by putting other elements into a structure from the Materials Project or the Crystallography Open Database and relaxing it with the learned potential PET-OMat"}, "ground_state": {"method": "r²SCAN", "program": "dft", "energy_above_hull_meV_per_atom": 0, "magnetic_order": "ferromagnetic"}, "notes_on_the_results": {"notes": ["Where the gap without exact exchange is narrow or closed, as it is here, HSE06's electronic permittivity can be far off.", "The remaining notes are on the crystal's structure and ground state.", "The crystal's relaxation began in space group R-3 with 8 atoms in the primitive cell, and didn't keep that symmetry.", "Without a U, the gap in r²SCAN of a compound with moments on an open d shell can be several times too narrow."]}, "run_times": {"this_property": ["HSE06 single point (8 atoms, 100 k-points, spin-polarised): 25 s on 16 vCPUs (AMD EPYC).", "HSE06 DFPT permittivity and Born charges with their ground state (8 atoms, 100 k-points, further k-points of its own for the field's response, spin-polarised): 6.7 min on 16 vCPUs (AMD EPYC).", "Together these used 1.9 vCPU-hours."]}}